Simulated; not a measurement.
{"step": "cyclo[CH(SiH)CHCHCHCH]* → (Cp)* + SiH*", "abbreviations": {"Cp": "cyclopentadienyl, C5H5"}, "face": "Mo₅Si₃(110)", "about": "Part of a network of reactions for the thermal atomic layer deposition of Mo5Si3 on itself. The slab was cut from the crystal at rev-vdW-DF2's lattice (a = 9.661, c = 4.905 Å), and is 6.8 Å thick, with its lowest 39% of atoms held and Si outermost. In rev-vdW-DF2 it had the lowest surface energy of 18 endings of 3 low-index faces that aren't polar, each in its smallest cell, at chemical potentials midway between those of the film's equilibria with its two neighbouring solids. In rev-vdW-DF2's tests of this slab with Cl, CO and an adatom, a finer k-mesh than the energies' moved an energy of adsorption by up to 0.01 eV (0.7%), a wider cell (where the site was the same) by 0.010 eV (0.5%), and more held layers by 0.11 eV (5.8%), where the percentages are of those energies' mean size.", "method": "Plane-wave PAW DFT in our DFT code. rev-vdW-DF2 made the structures and vibrations, from starts that learned potentials proposed, and r²SCAN+rVV10, optB88-vdW and RPBE are single points on those structures. optB88-vdW is close kin to rev-vdW-DF2, so their agreement shows little, and RPBE has no dispersion, so it binds large fragments too weakly. A star marks what is adsorbed. Each fragment is alone in its cell on a clean face, where a film that grows is crowded and rough. Energies are electronic, with no zero-point energy unless they say so. The slab is Mo30Si24, with its lowest 21 atoms held, in a cell of 1.01 nm² by 25 Å, with a dipole correction. Its k-mesh is 2×2 shifted for structures and 3×3 for energies, which are extrapolated from a Gaussian smearing of 0.2 eV. Each energy had a search for lower electronic states. rev-vdW-DF2's also tested for a magnet, and the other methods have spin only where it found one. Wavenumbers are with the slab held still, so by the reduced mass the stretch of a bond to one of its atoms is too low, by up to about half where that atom is much the lighter. Reactants and products are each at their lowest found, and apart, from runs that aren't among those timed here. Atoms count as bonded within 1.22 times the sum of their covalent radii plus 0.1 Å, and hollows of different stacking aren't told apart.", "search": "The learned potential PET-MAD began 18 scans and 40 guesses with the bonds half made, and refined the lowest, which it also tried at 24 other places. Another learned potential climbed from 32 copies of the lowest tops. DFT tried 3 of the lowest paths, and a lower one may exist. Moves between sites and conformers are taken to be faster than the step. One calculator jumped between all these structures, which is the likely cause of any warning on its trajectory's energy.", "known_errors": ["Against 15 barriers of small molecules on Ru, Rh, Ir and NiAl, derived from measurements (three are those of functionals that match molecular beams, one of them RPBE), the mean absolute error was 0.41 eV (46% of the mean size) in rev-vdW-DF2, 0.50 (55%) in r²SCAN+rVV10, 0.35 (39%) in optB88-vdW and 0.16 (18%) in RPBE. On average rev-vdW-DF2 put the 7 from the gas 0.56 eV (77%) too low, the 5 splittings on the surface 0.29 eV (31%) too low and the 3 recombinations 0.28 eV (22%) too high. In rev-vdW-DF2, 29 differences between them of over 0.2 eV (0.87 on average) were 58% off, and 86% had the right sign. So rev-vdW-DF2 missed our pass mark (0.2 eV and 25%, with differences under 50% off and 85% right in sign). RPBE met it. Trends between faces are barely tested. No measured case had a halogen, a precursor or a large ligand, or was on Mo or a silicide.", "A random 162 steps were searched again on PET-MAD alone, about three times as hard and from another seed. In rev-vdW-DF2 its top was over 0.1 eV lower (about 14% of a typical barrier) in 24, and that much higher in 11. Only 10 of the lower ones were converged saddles that lead to the products, and those were at most 0.5 eV lower.", "As a test of the program alone, VASP made r²SCAN+rVV10 single points on the same structures for 1099 steps of smaller fragments without spin. Its barriers differed from our DFT code's by a mean 0.004 eV (0.6% of their mean size), and by at most 0.03."], "outcome": "The top is a saddle that was converged on DFT's forces, with a negative curvature along its mode. DFT relaxations from its two sides gave the structures before and after it. Those could stop at 0.05 eV/Å, so either may be a shelf and no true minimum.", "top_above_the_reactants_eV": {"rev-vdW-DF2": 0.91, "r²SCAN+rVV10": 1.0, "optB88-vdW": 0.96, "RPBE": 1.09, "range": "0.18 eV, 18% of their mean size (0.09 eV without RPBE)"}, "reaction_energy_eV": {"rev-vdW-DF2": 0.27, "r²SCAN+rVV10": 0.31, "optB88-vdW": 0.3, "RPBE": 0.41, "range": "0.14 eV, 43% of their mean size (0.04 eV without RPBE)", "signs": "agree"}, "rates": {"about": "By transition-state theory, at kT/h over the highest in free energy of the top and the two sides, with no tunnelling, diffusion or count of equivalent paths. Where two fragments meet, a constant is per site, and is to be multiplied by both coverages. The adsorbate's atoms vibrate harmonically on a rigid slab, with imaginary modes and those under 50 cm⁻¹ raised to that, which understates the entropy of what is loosely bound.", "°C": [200, 300, 400], "forward": {"rev-vdW-DF2_zero_point_change_to_the_top_eV": -0.06, "rev-vdW-DF2_prefactor_over_the_top_at_300_°C_per_s": "5.4e+12", "log10_rate_constant_per_s": {"rev-vdW-DF2": [3.7, 5.3, 6.5], "r²SCAN+rVV10": [2.7, 4.5, 5.8], "optB88-vdW": [3.1, 4.9, 6.1], "RPBE": [1.7, 3.7, 5.1], "range": [2.0, 1.6, 1.4], "range_without_RPBE": [1.0, 0.8, 0.7]}}, "backward": {"rev-vdW-DF2_zero_point_change_to_the_top_eV": -0.02, "rev-vdW-DF2_prefactor_over_the_top_at_300_°C_per_s": "2.5e+12", "log10_rate_constant_per_s": {"rev-vdW-DF2": [5.7, 6.9, 7.7], "r²SCAN+rVV10": [5.2, 6.5, 7.4], "optB88-vdW": [5.5, 6.7, 7.6], "RPBE": [5.3, 6.6, 7.4], "range": [0.5, 0.4, 0.3], "range_without_RPBE": [0.5, 0.4, 0.3]}}}, "in_rev-vdW-DF2": {"apart": {"cyclo[CH(SiH)CHCHCHCH]*": "Si to 1 Mo and 1 Si; C to 1 Si (×2)", "(Cp)*": "C to 1 Si (×2); C to 1 Mo", "SiH*": "Si to 2 Mo and 1 Si"}, "along_the_path": {"before": {"eV_against_the_top_on_the_structures_mesh": -0.68, "parting_Si1–C3_Å": 1.98, "bonded": "Si to 1 Mo and 1 Si; C to 1 Mo (×2); C to 1 Si (×2)"}, "top": {"eV_against_the_top_on_the_structures_mesh": 0.0, "parting_Si1–C3_Å": 2.63, "bonded": "Si to 1 Mo and 2 Si; C to 1 Mo; C to 1 Si (×2)"}, "after": {"eV_against_the_top_on_the_structures_mesh": -0.37, "parting_Si1–C3_Å": 3.62, "bonded": "Si to 1 Mo and 2 Si; C to 1 Mo; C to 1 Si (×2)"}}, "at_the_top": {"bonds_to_the_slab_Å": {"Si1–Si(s)": [2.3, 2.75], "Si1–Mo(s)": [2.52], "C7–Mo(s)": [2.38], "C9–Si(s)": [1.94], "C11–Si(s)": [1.93]}, "own_bonds_Å": {"Si1–H2": 1.51, "C3–C5": 1.4, "C5–C7": 1.44, "C7–C9": 1.54, "C3–C11": 1.51, "C9–C11": 1.56}, "bader_charge_e": -1.29, "bader_charges_e": {"Si1": 0.73, "C3": -0.16, "C5": -0.04, "C7": -0.21, "C9": -0.59, "C11": -0.57}, "work_function_eV": {"clean": 4.92, "with_it": 4.2}, "d_band_centre_of_the_bonded_atoms_when_clean_eV": -0.32, "largest_move_of_a_slab_atom_Å": 0.37, "wavenumbers_cm-1": "225i 118 137 178 211 242 327 332 423 468 562 585 648 659 710 768 793 858 889 915 963 972 1032 1040 1062 1139 1195 1240 1312 1401 2061 2890 3011 3052 3074 3091", "structure_Å": "Si1 0.00 0.00 1.39; H2 -0.51 0.27 2.78; C3 1.75 -1.74 2.30; H4 1.24 -1.28 3.15; C5 3.06 -1.42 1.95; H6 3.54 -0.45 2.13; C7 3.75 -2.54 1.39; H8 4.84 -2.60 1.53; C9 2.92 -3.80 1.72; H10 3.25 -4.31 2.64; C11 1.51 -3.16 1.85; H12 0.78 -3.74 2.42; Mo(s) -0.05 0.95 -0.95; Si(s) -0.85 -1.68 0.07; Si(s) -2.39 0.27 0.05; Mo(s) 3.53 -2.34 -0.97; Si(s) 2.99 -4.84 0.08; Si(s) 1.03 -3.14 -0.03"}}, "run_times": ["a search for a fragment's poses with the learned potential PET-MAD (66 atoms): 607 s on 16 vCPUs (AMD EPYC).", "a search for a step's saddles with the learned potential PET-MAD (66 atoms): 955 s on 16 vCPUs (AMD EPYC).", "rev-vdW-DF2 search for a saddle and its ends in our DFT code, with the learned potential PET-MAD choosing the steps, 2 runs (66 atoms): 225 to 847 s each on 16 vCPUs (AMD EPYC).", "rev-vdW-DF2 relaxation of a slab in our DFT code (54 atoms): 20 s on 16 vCPUs (AMD EPYC).", "rev-vdW-DF2 single point on a slab in our DFT code, with a search for lower electronic states, 3 runs (54 to 66 atoms): 17 to 584 s each on 16 vCPUs (AMD EPYC, Intel Xeon).", "r²SCAN+rVV10 single point on a slab in our DFT code, with a search for lower electronic states, 2 runs (54 to 66 atoms): 51 to 141 s each on 16 vCPUs (AMD EPYC, Intel Xeon).", "optB88-vdW single point on a slab in our DFT code, with a search for lower electronic states, 2 runs (54 to 66 atoms): 41 to 68 s each on 16 vCPUs (Intel Xeon).", "RPBE single point on a slab in our DFT code, with a search for lower electronic states, 2 runs (54 to 66 atoms): 25 to 41 s each on 16 vCPUs (AMD EPYC, Intel Xeon).", "searches for saddles and their ends with a learned potential, and not DFT (66 atoms): 19 s on one shared H100.", "rev-vdW-DF2 force constants of an adsorbate by finite differences in our DFT code, 2 runs (66 atoms): 994 to 1,004 s each on 16 vCPUs (Intel Xeon)."]}